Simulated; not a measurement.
{"formula": "Ca3In2As4", "space_group": "Pnnm", "property": "point defect", "of": {"defect": "interstitial As"}, "method": {"name": "HSE06 supercell at one k-point, with the atoms held where r²SCAN+rVV10 left them after a search in PBEsol, and corrected for its size", "program": "VASP 6.6.1, with our DFT code for the band gap and the permittivities, our DFT code for the step to the valence-band top, and pydefect 0.10.1 for the correction", "known_error": "This sort of defect wasn't checked systematically, but donors' levels deeper than 0.1 eV were 0.3 eV from measured ones on average, and anion vacancies' 0.5 eV. Any check of this hybrid's levels against measurement, here or in the notes, used r²SCAN's step from the supercell's highest filled level to the valence-band top. None was repeated with the hybrid's own step, which is used here. That step is calculated in our DFT code, and is taken to be the same in VASP."}, "notes": ["Charges from +1 to −3 were calculated, in a supercell of 72 atoms whose images lie 10.9 Å apart. There, at one mean-value k-point, away from Γ, VASP relaxed 18 defect structures with PBEsol, and then, with r²SCAN+rVV10, the best at each charge that the defect held. A relaxation stops, often at its first step in the second functional, once it is predicted to gain under 4 meV more in the first or 8 meV in the second, and that gain is counted. One that runs out of steps may have up to 50 meV left. The size correction (after Kumagai and Oba) uses a static permittivity of 16 to 24 by axis.", "Only its likeliest places were calculated, so a lower one may have been missed. Only the nearest neighbours are listed, so longer bonds may be left out."], "caution": "The crystal's structure or ground state is in some doubt; see the notes after the results.", "values": {"host_band_gap_eV": 0.88, "stable_charges": [1, -1], "transition_levels": [{"charges": "+1/-1", "above_valence_band_eV": 0.36, "below_conduction_band_eV": 0.52}]}, "structure": {"cell": {"a": 6.606, "b": 16.095, "c": 4.314}, "sites": [["Ca", "2a", 0, 0, 0], ["Ca", "4g", 0.2779, 0.1954, 0], ["In", "4g", 0.14, 0.4117, 0], ["As", "4g", 0.2289, 0.827, 0], ["As", "4g", 0.2576, 0.5708, 0]], "relaxed_in": "r²SCAN+rVV10", "starting_structure": "a calculated one from the Materials Project"}, "ground_state": {"method": "r²SCAN+rVV10", "program": "our DFT code", "energy_above_hull_meV_per_atom": 0, "magnetic_order": "none"}, "notes_on_the_results": {"notes": ["VASP then ran HSE06 on three of the defect's structures and on the perfect cell, with the atoms held. Those are the states that were stable in r²SCAN or might become so, and the hybrid hasn't tested any other charge. The valence-band top is the perfect cell's highest level, moved by HSE06's own step from its k-point to the true top, and the gap of 0.9 eV is HSE06's by our DFT code. The step from the perfect cell's highest filled level to the valence-band top is 0.35 eV, by two HSE06 runs in our DFT code on r²SCAN+rVV10's structures: the perfect supercell at its one k-point, and the crystal's own cell on a k-mesh. Having only one k-point shifts that level, usually downwards through the exact exchange, and counting the step from it cancels that error.", "As the Fermi level rises through the gap, the defect's charge goes from +1 to −1. (+1/−1) lies 0.36 eV above the valence-band top and 0.52 eV below the conduction-band bottom. It takes more than one electron at once (negative U), and there the charge 0 lies 0.11 eV higher.", "Counting from the valence-band top, the study from r²SCAN+rVV10's energies, in the same gap, has (+1/−1) at 0.33 eV.", "At a charge of −1, it has 1 As at 2.43 Å, 1 In at 2.62 Å and 2 Ca at 2.74 to 2.77 Å, and one As atom has moved 1.1 Å away from it. At a charge of +1, it has 3 As at 2.58 to 2.79 Å and 2 Ca at 2.71 to 2.88 Å.", "The remaining notes are on the crystal's structure and ground state.", "Learned potentials relaxed some other structures of this formula and put them higher, and DFT didn't calculate them, so one may still be lower.", "At its size, the gap in r²SCAN+rVV10 is typically 20 to 40% too narrow, by our tests, and can be under half the real one."]}, "run_times": {"this_property": ["Our DFT code, r²SCAN single point, 2 runs (18 atoms): 15 s (24 k-points) and 22 s (84 k-points) on 4 vCPUs (AMD EPYC).", "Our DFT code, r²SCAN single point with band energies (18 atoms, 48 k-points, bands at 90 k-points): 24 s on 16 vCPUs (AMD EPYC).", "Our DFT code, r²SCAN single point with band energies (18 atoms, 48 k-points, bands at 4 k-points): 20 s on 4 vCPUs (AMD EPYC).", "Our DFT code, HSE06 single point with band energies (18 atoms, 32 k-points, bands at 1 k-point): 1.9 min on 32 vCPUs (Intel Xeon).", "Our DFT code, r²SCAN single point with band energies (18 atoms, 64 k-points, bands at 4 k-points): 21 s on 4 vCPUs (AMD EPYC).", "Our DFT code, r²SCAN DFPT Γ-point phonons, permittivity and Born charges with their ground state (18 atoms, 84 k-points, further k-points of its own for the field's response): 8.8 min on 16 vCPUs (Intel Xeon).", "pydefect, finite-size charge corrections, 22 runs: 2 to 3 s each on 4 vCPUs, summing to 53 s.", "Our DFT code, HSE06 single point of the perfect supercell for the step to the valence-band top (72 atoms, 1 k-point): 40 s on 16 vCPUs (Intel Xeon).", "Our DFT code, HSE06 single point with band edges for the step to the valence-band top (18 atoms, 48 k-points): 41 s on 16 vCPUs (Intel Xeon).", "Its runs, timed or not, include those on the perfect crystal, and the semilocal search for the defect's structures."]}}